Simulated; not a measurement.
{"formula": "CaSO4·2H2O", "space_group": "C2/c", "property": "Seebeck coefficient against doping and temperature", "of": {"carriers": "holes"}, "method": {"name": "Boltzmann equation at a constant relaxation time, on r²SCAN's bands with spin–orbit coupling and without rVV10", "program": "The DFT code and BoltzTraP2 26.3.1", "known_error": "In our only tests with gaps over 1 eV in r²SCAN, on three oxides and TiCoSb, whose gaps reach 2.2 eV, it fell short of all 14 measured coefficients, typically by a third."}, "notes": ["BoltzTraP2 interpolated the bands from 131 k-points that symmetry leaves distinct, and misses further points near the edges by about 1 meV.", "Each mass is that of one parabolic band with as many holes and the same conductivity or Seebeck coefficient.", "The values without an axis are for grains of all orientations side by side. In so low a symmetry the axes are the conductivity's principal ones, which are found anew at each doping and temperature.", "While one sign of carrier conducts, the coefficient depends on how the relaxation time changes with energy, and not on its length. The second set of values has scattering in proportion to the density of states, which in doped crystals missed measurements by more, nearly always falling short, and sometimes had the wrong sign.", "Doping only moves the Fermi level in the static crystal's bands, which is crude at 10²¹ per cm³. Phonon drag and polarons are left out, and whether the crystal can be so doped or so heated isn't calculated.", "The remaining notes are on the crystal's structure and ground state.", "The gap in r²SCAN+rVV10 is typically 20 to 30% too narrow, by our tests."], "caution": "Some of these results are doubtful; see the notes after them.", "structure": {"cell": {"a": 6.224, "b": 15.019, "c": 5.647, "beta": 115.06}, "sites": [["Ca", "4e", 0, 0.1681, 0.25], ["H", "8f", 0.2366, 0.4133, 0.244], ["H", "8f", 0.2492, 0.0024, 0.5886], ["S", "4e", 0, 0.6731, 0.25], ["O", "8f", 0.0866, 0.2712, 0.5929], ["O", "8f", 0.2036, 0.3827, 0.9205], ["O", "8f", 0.2195, 0.0662, 0.5775]], "relaxed_in": "r²SCAN+rVV10", "starting_structure": "a measured one from the Crystallography Open Database"}, "values": {"net_doping_per_cm3": [1e+18, 1e+19, 1e+20, 1e+21], "seebeck_coefficient_microvolt_per_K": {"300 K": [820, 621, 423, 225], "600 K": [886, 688, 489, 292], "900 K": [925, 726, 528, 330]}, "seebeck_coefficient_with_scattering_by_density_of_states_microvolt_per_K": {"300 K": [797, 598, 400, 204], "600 K": [874, 676, 478, 281], "900 K": [929, 732, 533, 337]}, "seebeck_coefficient_by_axis_microvolt_per_K": {"best conducting": {"300 K": [806, 608, 409, 211], "600 K": [870, 672, 474, 276], "900 K": [911, 713, 515, 318]}, "second": {"300 K": [856, 658, 459, 259], "600 K": [910, 712, 514, 315], "900 K": [941, 743, 544, 345]}, "third": {"300 K": [825, 627, 429, 233], "600 K": [902, 704, 505, 308], "900 K": [939, 741, 542, 344]}}, "conductivity_over_relaxation_time_1e18_per_ohm_m_s": {"300 K": [0.0019, 0.019, 0.19, 1.8], "600 K": [0.0012, 0.012, 0.12, 1.2], "900 K": [0.00094, 0.0094, 0.094, 0.92]}, "conductivity_over_relaxation_time_by_axis_1e18_per_ohm_m_s": {"best conducting": {"300 K": [0.0037, 0.037, 0.37, 3.4], "600 K": [0.0021, 0.021, 0.21, 2.0], "900 K": [0.0015, 0.015, 0.15, 1.5]}, "second": {"300 K": [0.0013, 0.013, 0.13, 1.3], "600 K": [0.0011, 0.011, 0.11, 1.1], "900 K": [0.00093, 0.0093, 0.093, 0.91]}, "third": {"300 K": [0.00061, 0.0061, 0.061, 0.57], "600 K": [0.00043, 0.0043, 0.043, 0.42], "900 K": [0.00036, 0.0036, 0.036, 0.35]}}, "fermi_level_below_the_valence_band_top_eV": {"300 K": [-0.2, -0.14, -0.08, -0.02], "600 K": [-0.45, -0.33, -0.21, -0.09], "900 K": [-0.71, -0.53, -0.35, -0.17]}, "conductivity_mass_in_electron_masses": {"300 K": [15, 15, 15, 16], "600 K": [23, 23, 23, 24], "900 K": [30, 30, 30, 31]}, "seebeck_mass_in_electron_masses": {"300 K": [13, 13, 12, 12], "600 K": [10, 10, 10, 10], "900 K": [9.4, 9.4, 9.4, 9.3]}, "highest_power_factor_over_relaxation_time_1e10_W_per_m_K2_s": {"300 K": 8.9, "600 K": 9.9, "900 K": 10}, "doping_at_that_power_factor_per_cm3": {"300 K": 1e+21, "600 K": 1e+21, "900 K": 1e+21}, "seebeck_coefficient_at_that_power_factor_microvolt_per_K": {"300 K": 225, "600 K": 292, "900 K": 330}, "gap_of_these_bands_eV": 6.66}, "ground_state": {"method": "r²SCAN+rVV10", "program": "dft", "energy_above_hull_meV_per_atom": 2, "magnetic_order": "none"}, "notes_on_the_results": {"notes": ["The holes are so heavy that they may hop rather than move in bands, which the calculation assumes.", "The bands have a gap of 6.66 eV, against a gap of 6.66 eV without spin–orbit coupling.", "Within 0.3 eV of their top, the valence bands have maxima at the zone-boundary point k = (0, 1, 0) (one valley), at the zone-boundary point k = (0.5, 0.5, −0.5) (one valley, 0.01 eV lower), at a point near k = (0.51, 0.01, −0.29) (2 valleys, 0.05 eV lower), at a point near k = (0.19, 0, −0.19) (2 valleys, 0.09 eV lower) and further off at other points. Here k is in the reciprocal axes of the conventional cell. Valleys with a barrier of under 15 meV between them count as one.", "The highest power factor is sought among the dopings of 10¹⁷ to 10²¹ per cm³ that give the coefficient the carriers' own sign, and leave the Fermi level within 0.5 eV of the gap. At 300, 600 and 900 K it is still rising at one of those limits.", "The remaining notes are on the crystal's structure and ground state.", "Learned potentials relaxed some other structures of this formula and put them higher, and DFT didn't calculate them, so one may still be lower."]}, "run_times": {"this_property": ["r²SCAN single point (24 atoms, 40 k-points): 8 s on 4 vCPUs (AMD EPYC).", "r²SCAN single point (24 atoms, 192 k-points): 7 s on 16 vCPUs (AMD EPYC).", "r²SCAN single point with band energies, 2 runs (24 atoms, 40 k-points): 7 s (bands at 29 k-points) and 8 s (bands at 97 k-points) on 16 vCPUs (AMD EPYC).", "r²SCAN+SOC single point with band energies, 3 runs (24 atoms, 40 k-points): from 13 s (bands at 26 k-points) to 36 s (bands at 63 k-points) on 16 vCPUs, summing to 74 s.", "BoltzTraP2, band interpolation and Boltzmann transport (24 atoms, 11 bands, 131 irreducible k-points): 7 s on 4 vCPUs (AMD EPYC).", "BoltzTraP2, band interpolation and search for valleys (24 atoms, 11 bands, 131 irreducible k-points): 4 s on 4 vCPUs (AMD EPYC).", "Together these used 27 vCPU-minutes."]}}